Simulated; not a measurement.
{"formula": "AgNi2TeO6", "space_group": "P1", "property": "lattice thermal conductivity", "of": {"temperature_K": 600}, "method": {"name": "the phonons' Boltzmann equation with three-phonon, four-phonon and isotope scattering but none by spins, and wave-like tunnelling between branches, on forces from r²SCAN+U", "program": "The DFT code, phono3py 4.13 and FourPhonon 1.3, with our own scripts for the force constants", "known_error": "In our test of r²SCAN near 300 K on 7 crystals with such strongly damped phonons, it was typically a factor of 1.4 from the measured value, and mostly too low. None of those was a metal or a magnet, or held hydrogen."}, "notes": ["The crystal is taken as perfectly ordered, and any mixing of its elements on one kind of site, as in a solid solution, would usually lower the conductivity, and greatly if their masses differ widely.", "The conductivity is a mean over directions, for the perfect lattice as it is at 0 K, whether or not that survives to this temperature.", "The force constants were fitted to the forces in 142 randomly displaced supercells, without the long-range forces of Born charges, for which the crystal's gap in r²SCAN+U is too narrow.", "The forces are those of the ferrimagnetic state that was calculated, at 0 K. Heat that the spins carry is left out, and so is their scattering of phonons. That scattering would lower the lattice's part, above all where the spins are disordered. In our test at 300 K, MnF₂, MnO and MnTe, and NiO and Fe₂O₃ with a U, came out at 0.7 to 1.4 times their measured conductivities, but Cr₂O₃ at 3.4 times.", "The strongest bonds set the cubic forces' share, which says little of a loosely held atom.", "The carriers' medians are weighted by the heat that each mode carries, and that of the free path needn't be the product of the other two. These medians follow whichever modes still carry the heat, so more scattering can raise them.", "Branches are counted from the lowest at each wavevector.", "The phonons' mesh has 891 wavevectors, and a listed mode's share of the heat is that of all its equivalent wavevectors together. The modes nearest Γ also stand for the longer waves that the mesh misses, so their shares, and those of the lowest frequencies, depend on the mesh.", "Tunnelling between branches is in the conductivity, and is left out of the shares of the heat and of the medians.", "An element's sites are numbered in the order in which the structure lists them.", "The heat capacity and the diffusivity too are the vibrations' alone.", "Wavevectors q are in the reciprocal axes of the conventional cell.", "The values leave out spin–orbit coupling.", "The remaining notes are on the crystal's structure and ground state.", "r²SCAN+U can choose the wrong magnetic order, or give one to a crystal that really has none."], "caution": "Some of these results are doubtful; see the notes after them.", "values": {"conductivity_W_per_m_K": 2.7, "conductivity_by_axis_W_per_m_K": {"a": 3.1, "b": 2.7, "c": 2.8}, "principal_conductivities_W_per_m_K": [2.0, 2.9, 3.1], "isotopically_pure_conductivity_W_per_m_K": 2.7, "conductivity_in_100_nm_grains_W_per_m_K": 2.1, "conductivity_by_axis_within_one_100_nm_grain_W_per_m_K": {"a": 2.5, "b": 2.2, "c": 2.2}, "frequency_below_which_heat_is_carried_in_100_nm_grains_cm-1": {"50%": 68, "90%": 151}, "percent_of_heat_by_the_lowest_three_branches_in_100_nm_grains": 84, "lattice_thermal_diffusivity_mm2_per_s": 0.79, "isochoric_heat_capacity_MJ_per_m3_K": 3.42, "heat_carriers": {"median_free_path_nm": 19, "median_speed_km_per_s": 2.9, "median_lifetime_ps": 5.3, "percent_of_heat_capacity_that_carries_half_the_heat": 0.5}, "frequency_below_which_heat_is_carried_cm-1": {"50%": 57, "90%": 129}, "percent_of_heat_by_frequency_cm-1": {"0 to 40": 21, "40 to 60": 32, "60 to 80": 18, "80 to 100": 14, "100 to 120": 4, "120 to 140": 3, "140 to 160": 2, "160 to 180": 1, "180 to 200": 1, "over 200": 4}, "percent_of_heat_by_branch": {"1": 20, "2": 38, "3": 29, "4": 3, "5": 1, "6": 2, "7 to 30": 7}, "modes_that_carry_the_most_heat": [{"branch": 3, "at": "q = (1/11, 0, 0)", "equivalent_wavevectors": 2, "frequency_cm-1": 42, "speed_km_per_s": 5.8, "lifetime_ps": 16, "percent_of_heat": 3.3}, {"branch": 3, "at": "q = (1/11, 1/9, 0)", "equivalent_wavevectors": 2, "frequency_cm-1": 50, "speed_km_per_s": 6.1, "lifetime_ps": 12, "percent_of_heat": 3.1}, {"branch": 3, "at": "q = (0, 0, 1/9)", "equivalent_wavevectors": 2, "frequency_cm-1": 45, "speed_km_per_s": 5.7, "lifetime_ps": 15, "percent_of_heat": 3.1}, {"branch": 3, "at": "q = (0, 1/9, 1/9)", "equivalent_wavevectors": 2, "frequency_cm-1": 53, "speed_km_per_s": 6.0, "lifetime_ps": 12, "percent_of_heat": 2.8}, {"branch": 2, "at": "q = (1/11, 1/9, 1/9)", "equivalent_wavevectors": 2, "frequency_cm-1": 30, "speed_km_per_s": 3.2, "lifetime_ps": 38, "percent_of_heat": 2.5}, {"branch": 2, "at": "q = (1/11, 0, −1/9)", "equivalent_wavevectors": 2, "frequency_cm-1": 28, "speed_km_per_s": 3.1, "lifetime_ps": 38, "percent_of_heat": 2.2}, {"branch": 2, "at": "q = (1/11, 0, 0)", "equivalent_wavevectors": 2, "frequency_cm-1": 21, "speed_km_per_s": 3.0, "lifetime_ps": 31, "percent_of_heat": 1.6}, {"branch": 3, "at": "q = (1/11, 0, −1/9)", "equivalent_wavevectors": 2, "frequency_cm-1": 53, "speed_km_per_s": 5.8, "lifetime_ps": 7.3, "percent_of_heat": 1.5}], "heat_capacity_weighted_anharmonic_linewidth_percent_of_frequency": 4.9, "cubic_forces_at_classical_thermal_displacements_percent_of_harmonic": 22, "four_phonon_percent_of_heat_carrying_phonons_scattering": 14, "tunnelling_percent_of_conductivity": 15}, "structure": {"cell": {"a": 5.133, "b": 5.263, "c": 5.537, "alpha": 63.52, "beta": 89.52, "gamma": 61.17}, "sites": [["Ag", "1a", 0, 0, 0], ["Ni", "1a", 0.2056, 0.5874, 0.6055], ["Ni", "1a", 0.7228, 0.5579, 0.1406], ["Te", "1a", 0.5159, 0.9694, 0.5422], ["O", "1a", 0.1336, 0.0868, 0.3385], ["O", "1a", 0.3249, 0.1036, 0.8081], ["O", "1a", 0.46, 0.4032, 0.359], ["O", "1a", 0.5602, 0.5457, 0.7997], ["O", "1a", 0.7863, 0.7805, 0.3402], ["O", "1a", 0.9066, 0.7612, 0.8135]], "relaxed_in": "r²SCAN+U (U = 2.4 eV on Ni)", "starting_structure": "a calculated one from the Alexandria database"}, "ground_state": {"method": "r²SCAN+U", "program": "dft", "energy_above_hull_meV_per_atom": 44, "magnetic_order": "ferrimagnetic"}, "notes_on_the_results": {"notes": ["The direction of the lowest principal value lies 20° from the normal to a and c.", "The conductivity would be 15% higher without four-phonon scattering, and unchanged in the relaxation-time approximation.", "Our own correction for the longest sound waves, which phono3py's mesh samples poorly, gives 14% of the conductivity.", "The grains' walls are taken to scatter every phonon. The conductivity in grains includes 0.39 W/(m K) of tunnelling, which was calculated again with the walls' scattering added to the modes' widths. The values by axis within one grain include tunnelling.", "Tunnelling isn't calculated again for the mean values without four-phonon scattering and with one isotope of each element, but is held at 0.39 W/(m K).", "By the fitted force constants, the lowest optical mode at Γ is 121 cm⁻¹, with 61% of its kinetic energy on Ag, 23% on Ni (21% on Ni2) and 10% on Te; and the lowest mode of the waves that double the cell, at q = (0, 0, 1/2), is 72 cm⁻¹, with 42% of its kinetic energy on Te, 30% on Ni (22% on Ni1) and 25% on O. A mode can be low because its atoms are heavy, so these shares needn't show which atom is held most loosely.", "At 600 K its phonons are strongly damped. Heat then also shifts their frequencies, which is left out, and can change the value by a third or more.", "A separate calculation of its harmonic spectrum, by frozen waves, found no imaginary mode at its own wavevectors.", "The remaining notes are on the crystal's structure and ground state.", "The crystal's relaxation began in space group R3 with 10 atoms in the primitive cell, and didn't keep that symmetry.", "The crystal has moments on Ag, which has no U, and in our tests on such compounds so narrow a gap in r²SCAN+U was typically a seventh of HSE06's."]}, "run_times": {"this_property": ["Drawing of randomly displaced supercells: 4 s on 4 vCPUs (Intel Xeon).", "r²SCAN+U single point, 146 runs (spin-polarised): from 50 s (60 atoms, 30 k-points) to 11 min (100 atoms, 48 k-points) on 16 vCPUs, summing to 7.2 h.", "phono3py and FourPhonon, phonon Boltzmann transport with three-phonon scattering and randomly sampled four-phonon processes, after a fit of force constants to given forces (10 atoms, 891 three-phonon q-points): 16 min on 16 vCPUs (AMD EPYC).", "Together these used 119 vCPU-hours."]}}